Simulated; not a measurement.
{"formula": "CoAs2", "space_group": "P2_1/c", "property": "surface energy and band edges", "of": {"face": "(1 0 0)", "termination": "As, with Co at 0.62 Å beneath it as cut"}, "method": {"name": "r²SCAN on a slab, with HSE06 for the band edges that are marked so", "program": "dft", "known_error": "In our tests on ten faces, ionisation energies were on average 0.4 eV off in HSE06 and 0.8 in r²SCAN, and up to 1.1 and 1.7 too low (MgO), and seven faces' affinities 0.3 and 0.4 eV off on average, and up to 0.9 and 1.2; the surface energy is untested."}, "notes": ["The slab has no spin, so any moment that Co would take up at the face is left out.", "The band edges given are the crystal's own.", "The surface stress is rough: in our test on one face of a metal, it went from 0.8 to 1.9 N/m with the mesh and the thickness.", "The cut breaks 11.5 Co–As (2.39 Å) bonds per nm², for the two new faces together.", "The slab is bare and stoichiometric. A learned potential (PET-OMat) chose its cut and starting positions, from which r²SCAN relaxed it, with its middle held. A reconstruction may have been missed."], "caution": "Some of these results are doubtful; see the notes after them.", "values": {"surface_energy_J_per_m2": 1.1, "ionisation_energy_eV": 4.9, "electron_affinity_eV": 4.67, "ionisation_energy_hse06_eV": 5.02, "electron_affinity_hse06_eV": 4.74, "work_function_eV": 5.02, "gap_at_face_eV": 0.0, "tensile_surface_stress_averaged_over_directions_N_per_m": 0.7, "outer_atoms_move_out_from_slab_middle_A": {"As": -0.15}}, "structure": {"cell": {"a": 5.886, "b": 5.847, "c": 5.937, "beta": 115.78}, "sites": [["Co", "4e", 0.2286, 0.0012, 0.2157], ["As", "4e", 0.1571, 0.1344, 0.8259], ["As", "4e", 0.3459, 0.6324, 0.1335]], "relaxed_in": "r²SCAN", "starting_structure": "a measured one from the Crystallography Open Database", "slab": {"atoms": 36, "thickness_A": 15.9, "surface_cell": {"a": 5.85, "b": 5.94, "gamma": 90.0}}}, "ground_state": {"method": "r²SCAN", "program": "dft", "energy_above_hull_meV_per_atom": 0, "magnetic_order": "none"}, "notes_on_the_results": {"notes": ["The face has states of its own at the Fermi level. Moments or a larger reconstruction could open a gap and lower the energy.", "In the slab's middle the Fermi level lies 0.1 eV under the crystal's gap. In a thick crystal, charge would pass between the face and the inside and bend the bands, so the ionisation energy and the affinity may be too low by about as much.", "The band edges in HSE06 rest on its gap for the crystal, of 0.28 eV. If this gap lies between the filled and the empty d levels of Co, HSE06 may overstate it, since in pyrite it sets such levels over 1 eV farther apart than GW does (Zhang and Jiang, 2021, Front. Chem. 9, 747972).", "HSE06 was run on a mesh that is coarse for a slab with no gap, so its band edges are less sure.", "Another cut of this face gives 1.17 J/m².", "The remaining notes are on the crystal's structure and ground state.", "In r²SCAN, a gap as narrow as this crystal's is often half the real one, or less."]}, "run_times": {"this_property": ["The learned potential PET-OMat, first guess at the structure, which DFT may not use (12 atoms): 10 s on 4 vCPUs (AMD EPYC).", "The learned potential PET-OMat, screening and relaxations of candidate slabs, 3 runs (at most 128 atoms): from 65 s (1 face) to 3.5 min (14 faces) on 16 vCPUs, summing to 5.7 min.", "r²SCAN relaxation in a fixed cell, 4 runs (24 atoms, cell with vacuum): from 59 s (16 k-points, 6 steps) to 2.1 min (49 k-points, 9 steps) on 4 vCPUs, summing to 5.6 min.", "r²SCAN relaxation in a fixed cell, 4 runs (36 atoms, cell with vacuum): from 53 s (49 k-points, 6 steps) to 1.9 min (49 k-points, 7 steps) on 16 vCPUs (Intel Xeon), summing to 5.5 min.", "r²SCAN single point, 5 runs (24 atoms, cell with vacuum): from 28 s (9 k-points) to 2.1 min (100 k-points) on 4 vCPUs, summing to 5.7 min.", "r²SCAN single point, 5 runs (cell with vacuum): from 21 s (24 atoms, 16 k-points) to 2.0 min (36 atoms, 100 k-points) on 16 vCPUs (Intel Xeon), summing to 6.1 min.", "r²SCAN single point (12 atoms, 1,300 k-points): 4 s on one H100 GPU.", "r²SCAN single point, 4 runs: from 19 s (12 atoms, 150 k-points) to 2.6 min (24 atoms, 100 k-points, cell with vacuum) on 4 vCPUs, summing to 5.6 min.", "HSE06 single point with band energies (12 atoms, 96 k-points, bands at 7 k-points): 51 s on 16 vCPUs (Intel Xeon).", "HSE06 single point with band energies (12 atoms, 96 k-points, bands at 5 k-points): 41 s on 16 vCPUs (AMD EPYC).", "r²SCAN single point with band energies, 2 runs (12 atoms, bands at 1 k-point): 11 s (96 k-points) and 12 s (5×5×5 k-mesh) on 4 vCPUs (Intel Xeon).", "r²SCAN single point with band energies (36 atoms, 25 k-points, bands at 38 k-points, cell with vacuum): 3.0 min on 16 vCPUs (Intel Xeon).", "HSE06 single point, 4 runs (24 atoms, cell with vacuum): from 87 s (9 k-points) to 3.2 min (16 k-points) on 16 vCPUs (Intel Xeon), summing to 9.2 min.", "r²SCAN relaxation in a fixed cell, 2 runs (24 atoms, cell with vacuum): 4 s (16 k-points, 5 steps) and 4 s (49 k-points, 6 steps) on one H100 GPU.", "r²SCAN relaxation in a fixed cell (24 atoms, 16 k-points, cell with vacuum, 5 steps): 55 s on 4 vCPUs (AMD EPYC 9R45).", "Together these used 9.5 vCPU-hours and 12 s of an H100.", "These runs were for 4 cuts of its faces together."]}}